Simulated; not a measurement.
{"formula": "YMg3Cu2", "space_group": "P6_3/mmc", "property": "electric field gradients and quadrupole couplings", "method": {"name": "r²SCAN", "program": "dft", "known_error": "In our tests on 74 crystals, 83 quadrupole couplings of various elements lay typically 10% from the measured ones, and within 25% four times in five, though small ones can be far off."}, "notes": ["The gradients are for atoms at rest. Vzz is the tensor's principal value of largest size. A coupling is the size of eQVzz/h, for the isotope's tabulated quadrupole moment Q (Stone, IAEA, INDC(NDS)-0833, 2021). A site's number counts its element's sites in the structure's order."], "caution": "Some of these results are doubtful; see the notes after them.", "structure": {"cell": {"a": 4.598, "c": 12.744}, "sites": [["Y", "2b", 0, 0, 0.25], ["Mg", "2a", 0, 0, 0], ["Mg", "4f", "1/3", "2/3", 0.088], ["Cu", "4f", "1/3", "2/3", 0.6378]], "relaxed_in": "r²SCAN", "starting_structure": "a calculated one from the Alexandria database"}, "values": {"sites": {"Y": {"Vzz_1e21_V_per_m2": -1.77, "asymmetry": 0.0}, "Mg1": {"Vzz_1e21_V_per_m2": -0.73, "asymmetry": 0.0, "isotope": "25Mg", "quadrupole_coupling_size_MHz": 3.5, "highest_NQR_line_MHz": 1.05}, "Mg2": {"Vzz_1e21_V_per_m2": 1.17, "asymmetry": 0.0, "isotope": "25Mg", "quadrupole_coupling_size_MHz": 5.64, "highest_NQR_line_MHz": 1.69}, "Cu": {"Vzz_1e21_V_per_m2": -1.11, "asymmetry": 0.0, "Vzz_axis": "along c (along its bonds to Cu and Mg)", "isotope": "63Cu", "quadrupole_coupling_size_MHz": 5.91, "highest_NQR_line_MHz": 2.96}}}, "ground_state": {"method": "r²SCAN", "program": "dft", "energy_above_hull_meV_per_atom": 74, "magnetic_order": "none"}, "notes_on_the_results": {"notes": ["By Löwdin's projections, Cu's d orbitals hold 9.80 electrons, and dxy + dx²−y² − (dxz + dyz)/2 − dz² is −0.02, with z along the axis of Vzz. These counts move charge from anions to cations, so they compare only between sites with like neighbours, and to about 0.03 electron. A positive imbalance makes Vzz more positive, but uneven p orbitals, which aren't counted, often outweigh it.", "At Y, Mg1 and Mg2, a coarser mesh of k-points may change the gradient by up to a quarter, or by 0.04 × 10²¹ V/m² where it is small."]}, "run_times": {"this_property": ["r²SCAN single point with electric field gradients (12 atoms, 980 k-points): 9 s on 16 vCPUs (Intel Xeon).", "r²SCAN single point with electric field gradients (12 atoms, 484 k-points): 31 s on 4 vCPUs (Intel Xeon).", "r²SCAN single point (12 atoms, 484 k-points): 49 s on 4 vCPUs (Intel Xeon).", "Together these used 7.7 vCPU-minutes."]}}